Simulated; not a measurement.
{"series": "Interstitial Ge at the dislocations of Si", "what_changes": "the dislocation", "about": "These values are gathered from the members' own records, and the series may have further members that aren't given here. A pair of members is compared in the methods that have both. The methods disagree on it if two put it in opposite orders, each by more than any stated margin, and it's otherwise too close to tell if one is within that margin. Signs are counted likewise. A percentage is null where the mean size is within the margin. Agreement between methods doesn't show that they're right.", "quantities": [{"quantity": "the binding energy at the best place found, with the Fermi level at mid-gap unless a note says otherwise, in eV (positive for attraction)", "methods_and_checks": ["Plane-wave PAW DFT, on periodic arrays of dislocations 1 to 4 nm apart. r²SCAN relaxed the structures, and the other methods are single points. This kind of calculation missed its small check against measurements. In Si, r²SCAN binds neutral O 44% and neutral B 90% more strongly than measured, and neutral Au 53% more weakly, though measurements average over sites. A weaker check of sites, mostly against images of nitride alloys, passed with 9 of 10: in eight cases in GaN, AlN and diamond (four from one experiment) r²SCAN puts the solute on the observed side of the core, as its size alone would, and in GaN it picks the dislocation that gathers more Al, but not the one that gathers more Mg. Binding energies in other hosts, and the charge levels, are unchecked."], "members": [{"member": "30° Shockley partial", "note": "Its charge is 0 at the core and +2 in the perfect crystal.", "r²SCAN": 1.7, "HSE06": 1.64, "dielectric-dependent r²SCAN hybrid": 1.69}, {"member": "90° Shockley partial (double period)", "note": "Its charge is 0 at the core and +2 in the perfect crystal. Its record lists doubts.", "r²SCAN": 2.07, "HSE06": 2.02, "dielectric-dependent r²SCAN hybrid": 2.14}, {"member": "90° Shockley partial (single period)", "note": "Its charge is 0 at the core and +2 in the perfect crystal. Its record lists doubts.", "r²SCAN": 2.07, "HSE06": 2.02, "dielectric-dependent r²SCAN hybrid": 2.13}, {"member": "Frank partial of interstitial type", "note": "Its charge is 0 at the core and +2 in the perfect crystal. Its record lists doubts.", "r²SCAN": 2.94, "HSE06": 2.96, "dielectric-dependent r²SCAN hybrid": 3.06}, {"member": "Frank partial of vacancy type", "note": "Its charge is 0 at the core and +2 in the perfect crystal.", "r²SCAN": 2.79, "HSE06": 2.79, "dielectric-dependent r²SCAN hybrid": 2.9}, {"member": "perfect 60° dislocation (glide set)", "note": "Its charge is 0 at the core and +2 in the perfect crystal. In r²SCAN the clean cell would itself take up charge at that Fermi level, so the neutral line isn't the true reference there.", "r²SCAN": 2.41, "HSE06": 2.32, "dielectric-dependent r²SCAN hybrid": 2.46}, {"member": "Lomer edge dislocation", "note": "Its charge is 0 at the core and +2 in the perfect crystal. Its record lists doubts.", "r²SCAN": 2.38, "HSE06": 2.38, "dielectric-dependent r²SCAN hybrid": 2.46}, {"member": "perfect screw dislocation (glide set)", "note": "Its charge is 0 at the core and +2 in the perfect crystal.", "r²SCAN": 2.74, "HSE06": 2.72, "dielectric-dependent r²SCAN hybrid": 2.8}], "agreement": {"margin": 0.03, "all methods": {"on_each_member's_sign": {"agree": 8, "disagree": 0}, "on_each_pair's_order": {"agree": 26, "disagree": 0, "too_close_to_tell": 2}}, "HSE06 against r²SCAN": {"on_each_member's_sign": {"agree": 8, "disagree": 0}, "on_each_pair's_order": {"agree": 26, "disagree": 0, "too_close_to_tell": 2}, "mean_difference": -0.0312, "mean_absolute_difference_as_percent_of_the_mean_size": 1.5, "mean_absolute_difference_in_changes_between_members_as_percent_of_their_mean_size": 8.7}, "dielectric-dependent r²SCAN hybrid against r²SCAN": {"on_each_member's_sign": {"agree": 8, "disagree": 0}, "on_each_pair's_order": {"agree": 26, "disagree": 0, "too_close_to_tell": 2}, "mean_difference": 0.0675, "mean_absolute_difference_as_percent_of_the_mean_size": 2.9, "mean_absolute_difference_in_changes_between_members_as_percent_of_their_mean_size": 8.9}}}]}